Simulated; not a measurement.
{"material": "amorphous SiO₂/largely crystalline HfO₂ with an oxide layer of 75% U and 25% Al", "family": "dipole layers between amorphous silica and largely crystalline hafnia", "design": {"dopant": "U", "codopant": "Al", "share": 25}, "added_cations_1e14_per_cm2": {"Al": 1.81, "U": 5.44}, "method": "Learned potentials made this structure. NEP89 quenched the two films, and PET-MAD relaxed them, and then, with every mass set to 25 u, melted the middle of the stack at 5000 K, held it at 3200 K for 4.5 ps, cooled it to 1400 K in 9 ps and then to 100 K, and relaxed it. r²SCAN at 500 eV (PAW, Γ point, dipole correction) then relaxed it for up to 12 steps, towards 0.12 eV/Å. Atoms tagged 0 stayed where the potentials put them, and those tagged 2 moved as one body. The undoped stacks' and crystalline oxides' values were calculated beforehand in the DFT code, with the same PAW files. A threshold shift is the vacuum step of a blank, which is the same stack with a layer of HfO₂, less this stack's.", "check_against_measurements": "This method missed its check: for six elements, differences between mean shifts were 0.32 V off, where 0.25 was allowed and predicting no change gives 0.44. That supports a large change's direction, and not its size. The other quantities are unchecked. Measured with Al alone, in other stacks: +40 mV for each 10¹⁴/cm² (Suarez-Segovia et al., IEEE Electron Device Letters), and +0.12 V for 0.56 nm of its oxide (Zheng et al., IEEE Transactions on Electron Devices, 2022). No measured shift was compared for U.", "limits": "There is no silicon channel, gate metal or fixed charge, and the layer was put at the interface by hand. The potentials have no explicit long-range electrostatics. PET-MAD's energies favour large dipoles more than r²SCAN's do, so it probably exaggerates differences between layers. The slab's free faces can set its gap. The melt's height is fixed by an assumed volume for each oxide, which the added thickness mostly repeats.", "note": "This is one small glass. Its step scatters from glass to glass by 0.6 to 1.2 V, depending on the layer, so only the mean of many is a prediction. A state's shares are as the DFT code divides it among the atoms, and another division would give other shares.", "zero_of_the_shifts": "The blank only adds HfO₂ to HfO₂, which should shift nothing, yet its vacuum step lies 0.26 ± 0.05 V from that of the stack with no layer, for an unknown cause. So the zero of these shifts is unsure by about that much, and those from the blank were mostly more negative than the measured ones. This layer's mean shift is negative from the blank and positive from the stack with no layer, so the calculation doesn't show which way it moves a threshold.", "threshold_shift_of_all_cells_V": {"mean": -0.113, "standard_error": 0.063, "cells": 118, "mean_from_the_stack_with_no_layer": 0.161}, "r2SCAN": {"vacuum_step_hafnia_less_silica_eV": -0.875, "slab_gap_eV": 1.047, "highest_filled_state_shares": {"O": 0.96, "Si": 0.0, "Hf": 0.04, "U": 0.01, "Al": 0.0}, "lowest_empty_state_shares": {"O": 0.11, "Si": 0.0, "Hf": 0.0, "U": 0.89, "Al": 0.0}, "threshold_shift_V": -0.142, "largest_force_left_eV_per_angstrom": 0.074, "dopants": {"Al": {"effective_coordination_number": 3.9, "oxygen_bond_angstrom": 1.782, "share_of_its_oxygens_on_Si": 0.0, "share_of_its_oxygens_on_Hf": 1.0}, "U": {"effective_coordination_number": 4.34, "oxygen_bond_angstrom": 1.999, "share_of_its_oxygens_on_Si": 0.21, "share_of_its_oxygens_on_Hf": 0.38}}, "Si_O_Si_bridges": 44, "oxygens_on_one_Si": 8, "O_O_bonds": 0}, "structure_from_the_learned_potentials": {"cell_angstrom": [10.5, 10.5, 30.0], "elements": "O Si O O O Si Si Si Si O O Si O O O O Si O O O O O O Si O Si O O O O O Si O O O O Si O O Si O O Si O Si Si O O O Si Si Si Si O Si Si O Si O O O Si Si O O O O O O O O O O Hf O O O Hf Hf Hf O O O Hf O O O O Hf Hf Hf Hf O Hf Hf O O O O O Hf Hf O O O Hf Hf Hf O O O O O O O Hf O O O O O O O Hf O O Hf Hf Hf O O Hf O O O O Hf O O O O O O Hf O U O O O Al O O O O O U U O U U Al O O O O O O O O U O O O", "tags": "10011101111111000001100011010111011110101011100001010001110100000111000122221112212121111111212211222121222122221112111221121212211122112211221211111111111111111111111111111", "positions_angstrom": [[3.335, 1.155, 11.957], [4.524, 10.298, 5.804], [1.972, 4.996, 6.35], [3.154, 10.275, 9.8], [1.219, 3.664, 9.7], [3.139, 2.724, 12.244], [3.104, 3.962, 6.921], [9.607, 6.646, 13.739], [5.628, 8.217, 10.898], [0.693, 8.124, 10.514], [8.476, 6.298, 12.639], [1.142, 8.283, 12.054], [1.609, 9.814, 12.116], [7.235, 5.035, 10.684], [4.598, 0.019, 7.442], [3.506, 0.895, 5.141], [0.924, 6.164, 6.816], [7.426, 4.479, 6.198], [9.435, 8.549, 8.514], [0.238, 5.475, 13.806], [4.616, 0.119, 14.242], [1.912, 10.171, 6.746], [0.801, 6.593, 8.385], [9.848, 1.529, 6.149], [0.115, 9.378, 15.8], [8.034, 6.381, 11.098], [3.828, 8.836, 5.58], [7.283, 2.504, 9.872], [4.62, 3.964, 6.253], [3.622, 3.439, 10.852], [2.449, 5.69, 10.671], [10.312, 7.443, 9.352], [3.237, 8.404, 8.099], [9.133, 2.999, 13.721], [1.073, 6.712, 16.974], [2.471, 7.442, 12.449], [2.328, 0.288, 11.06], [7.57, 10.186, 7.398], [7.853, 1.223, 12.147], [2.565, 8.672, 6.624], [4.978, 8.806, 16.76], [9.697, 3.078, 6.555], [7.942, 1.807, 13.68], [8.527, 0.702, 14.678], [3.442, 6.335, 11.77], [2.15, 1.126, 6.024], [9.974, 0.565, 7.462], [9.91, 5.659, 6.432], [6.497, 2.114, 6.785], [2.689, 4.343, 9.85], [7.138, 0.727, 6.214], [8.354, 1.59, 10.666], [8.919, 4.444, 6.903], [8.658, 4.427, 8.522], [4.135, 9.626, 8.727], [7.336, 4.055, 9.41], [5.427, 9.108, 9.551], [0.674, 2.639, 10.817], [6.092, 4.233, 8.4], [1.45, 1.388, 18.274], [2.488, 2.455, 6.92], [8.942, 10.105, 8.28], [6.124, 3.7, 6.856], [1.508, 7.546, 6.142], [8.492, 1.073, 5.369], [7.153, 7.705, 10.861], [8.706, 0.286, 9.759], [9.315, 6.463, 10.132], [3.309, 4.565, 8.386], [6.03, 0.002, 5.268], [0.724, 1.404, 5.292], [1.452, 2.992, 12.27], [3.585, 2.894, 23.041], [5.335, 4.01, 23.322], [0.088, 5.42, 22.84], [5.328, 5.381, 24.791], [2.066, 9.235, 21.088], [5.194, 7.333, 18.271], [8.713, 8.655, 19.228], [7.088, 1.427, 24.432], [7.086, 0.17, 22.85], [5.755, 5.419, 19.283], [1.834, 0.131, 24.804], [5.519, 3.246, 19.355], [7.082, 8.144, 23.033], [6.896, 2.03, 20.354], [2.297, 1.632, 20.937], [1.647, 4.483, 21.109], [4.189, 0.022, 17.575], [4.718, 1.936, 15.142], [1.809, 8.218, 19.365], [3.924, 5.505, 20.681], [3.573, 5.421, 22.84], [1.77, 2.954, 19.715], [8.839, 4.009, 23.325], [8.832, 5.384, 24.792], [9.008, 1.022, 17.466], [3.766, 2.976, 13.679], [8.84, 0.131, 24.802], [5.336, 0.132, 24.805], [5.333, 9.262, 23.332], [3.579, 0.115, 20.731], [3.582, 0.17, 22.848], [0.583, 1.637, 15.428], [0.088, 2.894, 23.043], [3.579, 6.672, 24.426], [1.836, 4.011, 23.329], [8.568, 2.13, 19.068], [0.087, 0.172, 22.844], [0.081, 8.146, 23.036], [5.339, 2.574, 24.851], [1.828, 7.824, 24.855], [3.386, 6.784, 19.138], [5.436, 9.979, 21.242], [5.282, 6.752, 21.398], [3.586, 1.425, 24.432], [8.61, 7.697, 21.005], [6.044, 6.272, 16.748], [6.679, 7.899, 19.372], [1.838, 2.574, 24.859], [5.333, 7.822, 24.854], [5.875, 6.803, 14.0], [5.887, 0.912, 16.69], [7.08, 6.674, 24.421], [8.054, 8.949, 17.376], [7.078, 5.42, 22.836], [7.598, 10.43, 16.236], [8.833, 9.262, 23.328], [0.087, 1.423, 24.432], [2.253, 9.19, 17.259], [0.696, 6.793, 20.103], [7.158, 6.312, 20.827], [7.089, 2.895, 23.038], [8.829, 7.824, 24.852], [4.63, 6.946, 10.856], [10.234, 3.004, 19.54], [1.831, 9.262, 23.329], [3.581, 8.145, 23.042], [1.855, 4.094, 15.478], [0.127, 9.266, 18.733], [1.832, 5.382, 24.802], [8.836, 2.575, 24.858], [3.772, 9.296, 19.178], [0.081, 6.676, 24.425], [1.145, 1.166, 10.398], [5.091, 5.28, 14.884], [4.509, 1.33, 19.166], [9.67, 4.175, 16.415], [8.826, 4.88, 21.098], [6.89, 0.414, 21.045], [5.274, 8.982, 12.271], [8.289, 10.475, 20.063], [3.987, 5.403, 12.952], [0.007, 7.941, 13.179], [3.52, 3.896, 19.225], [8.109, 5.423, 16.771], [1.741, 7.72, 15.657], [5.206, 3.933, 21.23], [0.642, 0.244, 16.994], [5.027, 8.764, 14.364], [0.018, 5.478, 21.022], [7.308, 3.436, 18.224], [8.679, 6.339, 18.324], [7.249, 4.662, 15.238], [3.237, 1.131, 16.284], [6.49, 2.303, 14.178], [3.658, 6.737, 15.458], [2.618, 8.928, 14.582], [9.042, 6.836, 15.22], [0.338, 3.535, 14.674], [9.592, 2.638, 10.888], [4.697, 3.832, 16.078], [6.863, 9.151, 14.783]]}, "structure_after_r2SCAN": {"cell_angstrom": [10.5, 10.5, 30.0], "elements": "O Si O O O Si Si Si Si O O Si O O O O Si O O O O O O Si O Si O O O O O Si O O O O Si O O Si O O Si O Si Si O O O Si Si Si Si O Si Si O Si O O O Si Si O O O O O O O O O O Hf O O O Hf Hf Hf O O O Hf O O O O Hf Hf Hf Hf O Hf Hf O O O O O Hf Hf O O O Hf Hf Hf O O O O O O O Hf O O O O O O O Hf O O Hf Hf Hf O O Hf O O O O Hf O O O O O O Hf O U O O O Al O O O O O U U O U U Al O O O O O O O O U O O O", "tags": "10011101111111000001100011010111011110101011100001010001110100000111000122221112212121111111212211222121222122221112111221121212211122112211221211111111111111111111111111111", "positions_angstrom": [[3.406, 1.26, 11.909], [4.524, 10.298, 5.804], [1.972, 4.996, 6.35], [3.175, 10.262, 9.819], [1.222, 3.861, 9.742], [3.239, 2.828, 12.206], [3.104, 3.962, 6.921], [9.622, 6.868, 13.686], [5.685, 8.329, 10.909], [0.725, 8.24, 10.442], [8.504, 6.349, 12.641], [1.098, 8.471, 11.987], [1.56, 10.0, 12.063], [7.248, 5.087, 10.674], [4.598, 0.019, 7.442], [3.506, 0.895, 5.141], [0.924, 6.164, 6.816], [7.426, 4.479, 6.198], [9.435, 8.549, 8.514], [0.36, 5.806, 13.797], [4.834, 0.405, 14.119], [1.912, 10.171, 6.746], [0.801, 6.593, 8.385], [9.848, 1.529, 6.149], [0.318, 9.697, 15.725], [8.06, 6.426, 11.096], [3.828, 8.836, 5.58], [7.312, 2.536, 9.898], [4.62, 3.964, 6.253], [3.68, 3.587, 10.837], [2.501, 5.848, 10.654], [10.334, 7.469, 9.345], [3.237, 8.404, 8.099], [9.316, 3.212, 13.612], [1.128, 7.013, 16.857], [2.4, 7.617, 12.44], [2.376, 0.411, 11.023], [7.57, 10.186, 7.398], [8.004, 1.289, 12.149], [2.565, 8.672, 6.624], [5.158, 9.15, 16.646], [9.697, 3.078, 6.555], [8.215, 1.955, 13.628], [8.873, 0.864, 14.595], [3.41, 6.518, 11.803], [2.15, 1.126, 6.024], [9.974, 0.565, 7.462], [9.91, 5.659, 6.432], [6.497, 2.114, 6.785], [2.717, 4.481, 9.86], [7.138, 0.727, 6.214], [8.426, 1.634, 10.641], [8.919, 4.444, 6.903], [8.658, 4.427, 8.522], [4.135, 9.626, 8.727], [7.338, 4.079, 9.412], [5.457, 9.137, 9.519], [0.738, 2.762, 10.8], [6.092, 4.233, 8.4], [1.789, 1.636, 18.222], [2.488, 2.455, 6.92], [8.942, 10.105, 8.28], [6.124, 3.7, 6.856], [1.508, 7.546, 6.142], [8.492, 1.073, 5.369], [7.19, 7.759, 10.861], [8.737, 0.31, 9.753], [9.368, 6.494, 10.167], [3.309, 4.565, 8.386], [6.03, 0.002, 5.268], [0.724, 1.404, 5.292], [1.542, 3.095, 12.262], [3.761, 3.417, 22.919], [5.511, 4.534, 23.2], [0.264, 5.944, 22.718], [5.504, 5.904, 24.669], [2.222, 9.706, 20.969], [5.331, 7.689, 18.198], [8.876, 9.014, 19.127], [7.264, 1.95, 24.31], [7.262, 0.694, 22.728], [5.918, 5.802, 19.063], [2.01, 0.654, 24.682], [5.689, 3.654, 19.233], [7.258, 8.668, 22.911], [7.08, 2.45, 20.218], [2.48, 2.106, 20.842], [1.803, 4.939, 20.952], [4.415, 0.387, 17.518], [4.968, 2.194, 15.068], [1.984, 8.635, 19.28], [4.046, 5.896, 20.567], [3.749, 5.944, 22.718], [1.924, 3.36, 19.582], [9.015, 4.532, 23.203], [9.008, 5.907, 24.67], [9.218, 1.35, 17.349], [3.98, 3.122, 13.576], [9.016, 0.655, 24.68], [5.512, 0.655, 24.683], [5.509, 9.785, 23.21], [3.735, 0.565, 20.627], [3.758, 0.693, 22.726], [0.84, 1.983, 15.412], [0.264, 3.417, 22.921], [3.755, 7.196, 24.304], [2.012, 4.535, 23.207], [8.737, 2.477, 18.928], [0.263, 0.695, 22.722], [0.257, 8.669, 22.914], [5.515, 3.097, 24.73], [2.004, 8.348, 24.733], [3.506, 7.169, 19.041], [5.602, 10.435, 21.12], [5.437, 7.161, 21.163], [3.762, 1.948, 24.31], [8.76, 8.019, 20.858], [6.167, 6.623, 16.598], [6.853, 8.304, 19.21], [2.014, 3.097, 24.737], [5.509, 8.345, 24.732], [5.927, 7.076, 13.89], [6.116, 1.199, 16.655], [7.256, 7.198, 24.299], [8.302, 9.247, 17.236], [7.254, 5.943, 22.714], [7.838, 10.731, 16.144], [9.009, 9.785, 23.206], [0.263, 1.946, 24.31], [2.399, 9.41, 17.158], [0.804, 7.258, 19.982], [7.317, 6.647, 20.658], [7.265, 3.418, 22.916], [9.005, 8.347, 24.731], [4.653, 7.094, 10.96], [10.408, 3.33, 19.344], [2.007, 9.785, 23.207], [3.757, 8.668, 22.92], [2.036, 4.43, 15.327], [0.298, 9.695, 18.634], [2.008, 5.905, 24.68], [9.012, 3.098, 24.737], [3.956, 9.681, 19.087], [0.257, 7.199, 24.304], [1.28, 1.342, 10.3], [5.171, 5.581, 14.85], [4.697, 1.743, 19.061], [9.793, 4.51, 16.247], [9.016, 5.245, 20.99], [7.058, 0.851, 20.93], [5.38, 9.196, 12.238], [8.429, 10.848, 19.93], [3.915, 5.625, 13.036], [-0.085, 8.189, 13.065], [3.689, 4.289, 19.122], [8.189, 5.705, 16.694], [1.838, 7.989, 15.547], [5.436, 4.411, 21.087], [0.871, 0.56, 16.932], [5.178, 9.054, 14.342], [0.169, 5.936, 20.914], [7.482, 3.797, 18.051], [8.765, 6.601, 18.264], [7.286, 4.947, 15.143], [3.458, 1.39, 16.165], [6.784, 2.419, 14.21], [3.78, 7.018, 15.524], [2.802, 9.183, 14.505], [9.065, 7.097, 15.166], [0.503, 3.83, 14.58], [9.661, 2.687, 10.834], [4.838, 4.089, 16.017], [7.012, 9.454, 14.694]]}, "run_times": ["melt and quench of 2 cells with the learned potential PET-MAD, 64 runs (173 atoms): 2,999 to 6,741 s each on 4 vCPUs (AMD EPYC, Intel Xeon).", "r²SCAN relaxation, 126 runs (173 atoms): 633 to 6,068 s each on 16 vCPUs (AMD EPYC, Intel Xeon).", "HSE06 single point, 4 runs (173 atoms): 687 to 966 s each on 16 vCPUs (AMD EPYC, Intel Xeon)."]}